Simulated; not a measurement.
{"formula": "LuNbO4", "space_group": "C2/c", "property": "barrier to an ion's migration", "of": {"ion": "O", "charge": -2, "mechanism": "vacancy", "path": "the easiest that leads in all three directions"}, "method": {"name": "r²SCAN in a supercell, on paths from nudged elastic bands in the learned potential PET-MAD", "program": "The DFT code, with UPET 0.3.1 and ASE 3.30 for the paths", "known_error": "For doubly charged ions in crystals without moments we have compared only four barriers with measurements, which plain r²SCAN missed by 0.1 to 0.3 eV, three of them too low."}, "notes": ["The barrier is the least energy, above the lowest form of one isolated vacancy, at which the hops that were found join into one network in three directions. The energy to make the vacancy, its binding to other defects, and zero-point motion are left out.", "The supercell has 72 atoms and repeats every 10.0 Å, with the crystal's lattice held. The vacancy is made by removing O²⁻, against a uniform background charge, so no polaron goes with it.", "The potential's own values come from structures that the learned potential PET-MAD relaxed and DFT didn't. The potential was trained on r²SCAN, and has no notion of charge.", "Within one search, any second potential only recalculates the energies, with no atom moved, and its figures aren't given here.", "An element's sites are numbered in the order in which the structure lists them.", "Fixed settings of the search for hops, unless a run says otherwise: BFGS relaxes the defect's forms to 0.015 eV/Å or for 150 steps, whichever comes first. A band starts with 5 to 9 images between its ends, and has springs of 1 eV/Å² and the improved tangent. FIRE moves it to 0.3 eV/Å or for 25 steps, and then, with its top image climbing and looser limits for the others, to 0.04 eV/Å or for 80 steps. A band that passes a resting place is split there. A top image that hasn't settled is then moved on its own, by BFGS. A hop is given up if its ends relax to other places, if over 0.12 eV/Å is left on its top image, or if an atom jumps over 2.2 Å between images. In a larger cell BFGS relaxes each form and saddle to 0.01 eV/Å or for 110 steps, with a saddle kept from moving along its band. Any band still running 120 minutes into the search is stopped, and so is any relaxation at 180 minutes.", "Fixed settings of DFT's correction of a hop: it takes up to 10 quasi-Newton steps, which start from the potential's force constants and move no atom over 0.2 Å. They end once the next is predicted to change the energy by under 0.02 eV, or 0.06 after the last that is allowed, and that change is added. A saddle whose first forces reach 0.15 eV/Å (rms) is also tested by a step off it, if any step is left.", "The remaining notes are on the crystal's structure and ground state.", "In a wide-gap oxide of Ti, V, Nb, Ta, Mo or W, the gap in r²SCAN is typically 0 to 15% below the measured edge of absorption, by our tests."], "caution": "Some of these results are doubtful; see the notes after them.", "values": {"barrier_in_all_three_directions_eV": 0.79, "hops_calculated_in_DFT": [{"between": "O2 and O2", "length_Å": 2.71, "saddle_above_the_lowest_form_eV": 0.39}, {"between": "O2 and O2", "length_Å": 2.62, "direction": "in the bc plane", "saddle_above_the_lowest_form_eV": 0.55}, {"between": "O1 and O2", "length_Å": 2.69, "saddle_above_the_lowest_form_eV": 0.79}, {"between": "O1 and O2", "length_Å": 2.91, "saddle_above_the_lowest_form_eV": 0.82}, {"between": "O1 and O1", "length_Å": 2.73, "saddle_above_the_lowest_form_eV": 0.84}, {"between": "O1 and O2", "length_Å": 3.08, "saddle_above_the_lowest_form_eV": 1.0}], "energy_above_the_lowest_form_eV": {"O1": 0.0, "O2": 0.03}, "neighbours_of_the_moving_ion": {"at_the_limiting_saddle": "1 Nb at 1.86 Å and 1 Lu at 2.13 Å", "nearest_other_atom_there": "O at 2.56 Å", "nearest_Nb_there_had_they_not_moved": "1.64 Å", "nearest_Nb_when_it_is_on_its_lattice_site": "1 at 1.92 Å"}, "by_the_learned_potential_alone": {"barrier_in_all_three_directions_without_size_correction_eV": null, "energies_along_the_limiting_hop_without_size_correction_eV": [0.08, 0.14, 0.26, 0.54, 0.7, 0.21, 0.0], "limiting_hop_bows_by_Å": 0.2}}, "structure": {"cell": {"a": 7.014, "b": 10.833, "c": 5.054, "beta": 132.17}, "sites": [["Lu", "4e", 0, 0.1282, 0.25], ["Nb", "4e", 0, 0.6097, 0.25], ["O", "8f", 0.1651, 0.2881, 0.6631], ["O", "8f", 0.2499, 0.0324, 0.793]], "relaxed_in": "r²SCAN", "starting_structure": "a calculated one from the Materials Project"}, "ground_state": {"method": "r²SCAN", "program": "dft", "energy_above_hull_meV_per_atom": 0, "magnetic_order": "none"}, "notes_on_the_results": {"notes": ["As the potential relaxes it in this supercell, without DFT, the vacancy is lowest at O2. It is 0.06 eV higher at O1.", "The path also needs 1 other kind of hop, with a lower saddle, which this calculation left to the potential.", "The barrier isn't corrected for the strain between the defect and its periodic copies, which is often worth 0.1 eV. The potential's correction, from a cell of 288 atoms (14.8 Å), wasn't applied, since its energies, on structures that it relaxed and DFT didn't, shift there against each other by up to 0.37 eV, which is more than strain would explain, so the cell's size may matter more than usual. By a sum over point charges, the charge's interaction with its copies makes the barrier too high by about 0.5 eV divided by the static permittivity, which wasn't calculated.", "On the potential's vacancy and saddle, r²SCAN found forces of 0.20 eV/Å (rms). Relaxing them in r²SCAN moved atoms by up to 0.12 Å. That took 1 step for the vacancy and 2 steps for the saddle.", "The easiest path, which crosses the crystal along c, takes 0.55 eV, by a calculation that rests partly on structures which only the potential relaxed.", "The potential's own barrier has no value, since the top of a hop that may decide the barrier changes from 0.59 to 0.41 eV between supercells of 72 and 288 atoms. Taken as they stand, its energies give 0.70 eV in this supercell.", "The search follows a limited number of forms and hops, and can miss a lower path. Of 17 candidate hops, 9 were followed to a saddle, and 1 of those proved to be several hops in a row."]}, "run_times": {"this_property": ["The learned potential PET-MAD, relaxations and nudged elastic bands for a vacancy's hops (71 atoms, at least 9 paths, minima and saddles relaxed again with 287 atoms): 7.2 min on 16 vCPUs (Intel Xeon).", "The learned potential PET-MAD, finite-difference Hessian to precondition DFT's steps, 8 runs (71 atoms): 50 to 63 s each on 4 vCPUs (AMD EPYC), summing to 7.6 min.", "r²SCAN single point, 31 runs (71 atoms, 1 k-point, charged cell): 15 to 24 s each on 4 vCPUs (AMD EPYC), summing to 10 min.", "Together these used 3.1 vCPU-hours."]}}